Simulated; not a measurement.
{"formula": "LuPt2B", "space_group": "P6_222", "property": "optical response and colour of a metal", "method": {"name": "r²SCAN", "program": "dft", "known_error": "In our tests on 21 metals, its reflectance near 633 nm missed the measured one by 4 percentage points in the median, but by 19 to 28 in copper, TiN and AuAl₂, and in an earlier test by 38 in VN."}, "notes": ["The spectrum is that of independent particles, without local fields or spin–orbit coupling. The free electrons' damping isn't calculated, but taken as 0.1 eV. The transitions between bands are smeared by 0.1 eV, and their lifetimes, which would smooth peaks and dips, are left out.", "A reflectance is a flat surface's at normal incidence, and the colour is that of its mirror reflection in daylight. They and ε are means over polarisations. The film is free-standing and has that mean ε, and the sunlight is AM1.5G. The sphere is far smaller than the wavelength, and a value for a range is a mean over photon energy.", "The lowest plasmon is taken as the first energy at which ε₁ rises through zero with an ε₂ under 2, or under 5 if that zero is sharp. The strongest peak of energy loss can lie far higher. Over 8 eV ε₁ often grazes zero, so the plasmon can be many eV wide, and another zero could have counted. Its energy hasn't been tested against measurement."], "structure": {"cell": {"a": 5.248, "c": 7.929}, "sites": [["Lu", "3c", 0.5, 0, 0], ["Pt", "6i", 0.1521, 0.3042, 0], ["B", "3d", 0.5, 0, 0.5]], "relaxed_in": "r²SCAN", "starting_structure": "a calculated one from the Materials Project"}, "values": {"unscreened_plasma_energy_of_free_electrons_eV": 1.66, "least_unscreened_plasma_energy_over_polarisations_eV": 1.4, "polarisation_of_plasmon_and_onset": "along c", "lowest_plasmon_eV": 14.81, "interband_onset_eV": null, "reflectance_percent": {"450 nm": 44, "550 nm": 49, "633 nm": 46, "650 nm": 47}, "permittivity_at_633_nm": {"ε1": 5.7, "ε2": 17}, "interband_ε2": {"0.5 eV": 35, "0.75 eV": 36, "1 eV": 40, "1.25 eV": 31, "1.5 eV": 29, "2 eV": 17, "3 eV": 13, "5 eV": 10}, "colour_CIELAB": {"L*": 75, "a*": -4, "b*": 4, "C*": 6}, "sunlight_absorbed_by_an_opaque_piece_percent": 47, "daylight_through_a_10_nm_film_percent": 24, "width_of_hyperbolic_range_eV": 0.0, "absorption_of_a_small_sphere_in_water_um2_per_um3": {"400 to 700 nm": 14, "700 to 1350 nm": 4.6}, "mean_interband_ε2_from_800_to_2500_nm": 34}, "ground_state": {"method": "r²SCAN", "program": "dft", "energy_above_hull_meV_per_atom": 0, "magnetic_order": "none"}, "notes_on_the_results": {"notes": ["The free electrons' plasma energy is 1.66 eV (1.4 across c and 2.1 along c). The plasmon is given for light polarised along c, where the crystal conducts best. That polarisation's ε₁ first rises through zero at 0.34 eV, but with an ε₂ of 41 that is too damped to count as a plasmon. The lowest zero that is sharp, or has little loss, is the plasmon at 14.81 eV.", "Up to 8 eV, the mean ε₂ of the transitions between bands has a local peak of 40 at 1.0 eV. For light polarised along c, the ε₂ of the transitions between bands is already over 1 at 0.3 eV, the lowest energy that is looked at, so no onset is given. A clear window, in which it stays under 1 just above the plasmon, is looked for only where the plasmon lies under 5 eV.", "At 633 nm, depending on the polarisation, it reflects 48% across c and 43% along c, a contrast of 5 points.", "The absorption of a small sphere of it in water has no strong, clear peak between 0.5 and 5 eV, but rises to 48 μm² per μm³ by 5 eV. The sphere's plasmon needs ε₁ near −3.5 and a small ε₂.", "From 6.23 eV to 7.28 eV, ε₁ is negative for one polarisation and positive for another, and that is the widest of several such stretches. But to count as hyperbolic it has to be larger in size than ε₂ in both, and no such range is 0.05 eV wide. Within that stretch it comes nearest at 6.68 eV, where ε is 1.4 + 6.4i across c and −1.6 + 6.1i along c."]}, "run_times": {"this_property": ["r²SCAN single point with independent-particle optics (12 atoms, 486 k-points, 103 empty bands): 65 min on 16 vCPUs (AMD EPYC)."]}}